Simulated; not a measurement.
{"formula": "EuAuIn", "space_group": "Pnma", "property": "orbital make-up of the electronic states", "method": {"name": "r²SCAN, with Löwdin's projections of the states", "program": "our DFT code", "known_error": "In our tests on 61 crystals, our DFT code and VASP agreed within 0.05 eV on a centre and 1 point on a share nine times in ten, but another choice of orbitals often changes a share by 10 to 60% of itself, and typically moves a centre by 0.1 eV, or by 0.3 for an early metal's d and 0.7 for a metal's p."}, "notes": ["Our DFT code projects the states on free atoms' orbitals, made orthogonal by Löwdin's method, and our own script averages over energy, so counts and shares are approximate.", "A shell's centre is the mean energy of the middle 80% of its filled states, over all its element's atoms, and its marks are the means around their 10% and 90% points. Its count includes its share of the bonds, so a formally empty shell has one too.", "Energies are from the Fermi level, and states are counted down to −12 eV, or −17 for Eu 5d, In 5s and In 5p. A shell may have gaps between its marks, so its centre is a mean and needn't be a level. Weight in a distant band can pull a mark far out, and the centre too.", "Densities of states are of both spins, and are converged to about 5%, except beside narrow peaks and in dips. Those at the Fermi level are averaged over about 0.1 eV, so beside a steep edge they take in its tail.", "The rest of the states lies in shells that aren't named, such as most elements' outer s, or in no orbital, as between the atoms. Most metals' empty p shells aren't projected on, so their neighbours' counts and shares take in part of that weight.", "The d shell of Eu is wide enough to take in part of the neighbours' states, so its weight in the filled states and at the Fermi level can be too high.", "These states are calculated without spin–orbit coupling, which would split Au 5d, Eu 4f and In 5p.", "The remaining notes are on the crystal's structure and ground state.", "r²SCAN puts Eu's filled 4f levels too high, which narrows the gap of a compound of divalent Eu or closes it, and its volume can be 5% too small.", "r²SCAN can choose the wrong magnetic order in a metal."], "caution": "The crystal's structure or ground state is in some doubt; see the notes after the results.", "values": {"filled_shells": {"Eu 5d": {"electrons_per_atom": 1.6, "centre_eV": -2.91, "lower_mark_eV": -6.6, "upper_mark_eV": -0.3}, "Eu 4f": {"electrons_per_atom": 6.9, "centre_eV": -0.38, "lower_mark_eV": -0.5, "upper_mark_eV": -0.3}, "Au 5d": {"electrons_per_atom": 9.6, "centre_eV": -4.9, "lower_mark_eV": -5.5, "upper_mark_eV": -4.2}, "In 5s": {"electrons_per_atom": 1.2, "centre_eV": -5.7, "lower_mark_eV": -7.9, "upper_mark_eV": -2.0}, "In 5p": {"electrons_per_atom": 2.2, "centre_eV": -2.49, "lower_mark_eV": -5.7, "upper_mark_eV": -0.4}}, "states_at_the_fermi_level_per_eV_per_atom": 0.6, "mean_states_per_eV_per_atom_in_ranges_from_the_fermi_level": {"−1.5 to 0 eV": 1.98, "−0.3 to 0 eV": 1.47, "0 to 0.3 eV": 0.6, "0 to 1.5 eV": 0.49}, "shares_at_the_fermi_level_percent": {"In 5p": 32, "Eu 4f": 29, "Eu 5d": 25, "Au 5d": 3, "In 5s": 2, "the rest": 9}, "states_at_the_fermi_level_per_eV_per_atom_of_its_element": {"Eu 5d": 0.44, "Eu 4f": 0.53, "Au 5d": 0.062, "In 5s": 0.04, "In 5p": 0.57}}, "structure": {"cell": {"a": 7.581, "b": 4.747, "c": 8.362}, "sites": [["Eu", "4c", 0.0221, 0.25, 0.1888], ["Au", "4c", 0.2796, 0.25, 0.8904], ["In", "4c", 0.1636, 0.25, 0.5693]], "relaxed_in": "r²SCAN", "starting_structure": "a measured one from the Crystallography Open Database"}, "ground_state": {"method": "r²SCAN", "program": "our DFT code", "energy_above_hull_meV_per_atom": 0, "magnetic_order": "antiferromagnetic", "kind_of_order_is_decided_in_this_method": false}, "notes_on_the_results": {"notes": ["Within 1.5 eV of the Fermi level the density of states, per eV and atom and averaged over about 0.1 eV, is highest (9.32) at −0.35 eV. It stays above half of that from −0.47 to −0.28 eV. Within 1.5 eV of the Fermi level it is lowest (0.31) at the lower end of that range.", "The remaining notes are on the crystal's structure and ground state.", "The magnetic order is undecided, since the lowest states are too close to rank with confidence.", "In its magnetic order, a distortion strains the crystal by up to 0.2%, which is averaged out in the structure that is given.", "Spin–orbit coupling takes the ground state's density of states at the Fermi level from 0.60 to 0.88 per eV per atom. So large a change may come from a sharp peak, and is then unreliable."]}, "run_times": {"this_property": ["Our DFT code, r²SCAN single point with density of states (24 atoms, 100 k-points, 504-point k-mesh for the density of states, spin-polarised): 5.8 min on 16 vCPUs (AMD EPYC)."]}}